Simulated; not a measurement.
{"formula": "C2H10N12O", "space_group": "P-1", "property": "relaxed structure and formation energy", "method": {"name": "r²SCAN+rVV10", "program": "dft", "known_error": "On molecular and organic crystals with hydrogen in our tests, none with a Hubbard U, it put 14 formation energies 0.1 eV per atom below their measured enthalpies, and made volumes 5% too small, on average. Its competing phases and elements may have used any of our builds. Put on one zero, their energies agreed within 0.13 meV per atom in nine of ten, but about one magnetic run in fifty ended in another state."}, "notes": ["The hull is built from a list of measured and predicted phases of these elements, in the same method. Most of those were relaxed by a learned potential and then loosely by DFT, which in a few left the potential's cell as it was.", "The formation energy leaves out zero-point energy, which matters with so much hydrogen, and in our tests those of compounds rich in N–H bonds lay 0.06 to 0.19 eV per atom below their measured enthalpies.", "The cohesive energy is relative to free atoms, and not to free molecules.", "An organic compound can lie far above the hull and still keep, since its bonds change only over high barriers.", "The groups are judged by their atoms' distances, and leave out bonds to metals.", "A label such as C1 counts that element's sites, in the structure's order.", "The formation energy is relative to graphite, H₂ molecules, O₂ molecules and N₂ molecules.", "Our list of phases has no other structure of this formula, so none was compared.", "In a crystal of molecules, the gap in r²SCAN+rVV10 was typically 35 to 45% narrower than by G₀W₀ in our tests."], "structure": {"cell": {"a": 3.568, "b": 8.309, "c": 14.297, "alpha": 76.05, "beta": 82.04, "gamma": 87.72}, "sites": [["C", "2i", 0.0529, 0.2432, 0.1942], ["C", "2i", 0.1309, 0.2609, 0.2872], ["H", "2i", 0.0466, 0.1872, 0.6461], ["H", "2i", 0.2645, 0.1419, 0.934], ["H", "2i", 0.2225, 0.6121, 0.185], ["H", "2i", 0.3066, 0.1671, 0.74], ["H", "2i", 0.3576, 0.44, 0.8698], ["H", "2i", 0.3176, 0.6604, 0.0608], ["H", "2i", 0.3611, 0.8851, 0.1398], ["H", "2i", 0.3958, 0.0337, 0.6673], ["H", "2i", 0.4042, 0.751, 0.4602], ["H", "2i", 0.4586, 0.6228, 0.3872], ["O", "2i", 0.0977, 0.4636, 0.7177], ["N", "2i", -0.0028, 0.8638, 0.9233], ["N", "2i", 0.0767, 0.636, 0.8744], ["N", "2i", 0.051, 0.3964, 0.323], ["N", "2i", 0.104, 0.1008, 0.1657], ["N", "2i", 0.1039, 0.708, 0.947], ["N", "2i", 0.1588, 0.366, 0.4119], ["N", "2i", 0.3153, 0.1542, 0.6695], ["N", "2i", 0.2873, 0.1474, 0.3539], ["N", "2i", 0.2994, 0.2154, 0.429], ["N", "2i", 0.3882, 0.7415, 0.391], ["N", "2i", 0.4152, 0.1937, 0.868], ["N", "2i", 0.4331, 0.6516, 0.1252]], "relaxed_in": "r²SCAN+rVV10", "before_relaxation": {"source": "a calculated one from the Materials Cloud three-dimensional crystals database, as copied in the data set Massive Atomic Diversity", "space_group": "P-1", "cell": {"a": 3.678, "b": 8.374, "c": 14.157, "alpha": 78.99, "beta": 82.75, "gamma": 85.62}, "sites": [["C", "2i", 0.0605, 0.2539, 0.1881], ["C", "2i", 0.1632, 0.2773, 0.279], ["H", "2i", 0.0498, 0.1732, 0.6462], ["H", "2i", 0.2483, 0.1388, 0.9295], ["H", "2i", 0.2494, 0.6285, 0.184], ["H", "2i", 0.3081, 0.1629, 0.742], ["H", "2i", 0.3353, 0.4303, 0.8698], ["H", "2i", 0.3437, 0.6699, 0.0587], ["H", "2i", 0.3746, 0.9011, 0.1405], ["H", "2i", 0.4024, 0.0183, 0.67], ["H", "2i", 0.426, 0.7728, 0.4604], ["H", "2i", 0.4564, 0.6444, 0.3832], ["O", "2i", 0.0452, 0.4444, 0.7248], ["N", "2i", 0.0096, 0.856, 0.9308], ["N", "2i", 0.094, 0.6296, 0.8762], ["N", "2i", 0.1051, 0.4183, 0.3139], ["N", "2i", 0.1138, 0.1122, 0.1556], ["N", "2i", 0.1331, 0.7032, 0.9494], ["N", "2i", 0.2413, 0.3958, 0.3994], ["N", "2i", 0.3171, 0.142, 0.6702], ["N", "2i", 0.335, 0.1692, 0.3433], ["N", "2i", 0.3771, 0.2455, 0.4155], ["N", "2i", 0.3984, 0.7649, 0.3892], ["N", "2i", 0.4064, 0.184, 0.8653], ["N", "2i", 0.4566, 0.6649, 0.1249]]}}, "values": {"formation_energy_eV_per_atom": -0.008, "energy_above_hull_meV_per_atom": 312, "cohesive_energy_eV_per_atom": 3.97, "band_gap_eV": 3.67, "gap_is_direct": false, "least_direct_gap_eV": 3.94, "density_g_per_cm3": 1.78, "volume_Å3_per_atom": 8.15, "magnetic_order": "none", "covalent_groups_of_non_metals_per_formula_unit": {"C2N8O": 1, "N2H5": 2}, "dimensions_of_bonding": 0, "is_polar": false, "nearest_neighbours_Å": {"H–N": 1.02, "O–N": 1.3, "N–N": 1.31, "C–N": 1.33}, "neighbours": {"C1 and C2": "2 N at 1.33 to 1.35 Å and 1 C at 1.44 Å", "H1": "1 N at 1.06 Å, facing 1 N at 1.74 Å (N–H···N 175°)", "H2, H7 and H9": "1 N at 1.02 Å, facing 1 N at 2.07 to 2.11 Å (N–H···N 153 to 156°)", "H3": "1 N at 1.05 Å, facing 1 O at 1.68 Å (N–H···O 176°)", "H4, H5, H6 and H8": "1 N at 1.04 to 1.05 Å, facing 1 N at 1.84 to 1.99 Å (N–H···N 159 to 172°)", "H10": "1 N at 1.02 Å, facing 1 O at 2.25 Å (N–H···O 128°)", "O": "1 N at 1.30 Å", "N1, N5, N6 and N9": "2 N at 1.31 to 1.34 Å (106 to 111° apart)", "N2, N4 and N8": "1 N at 1.33 to 1.34 Å and 1 C at 1.33 to 1.34 Å (N–N–C 104 to 106°)", "N3": "1 O at 1.30 Å, 1 N at 1.34 Å and 1 C at 1.35 Å", "N7 and N12": "3 H at 1.04 to 1.06 Å and 1 N at 1.44 Å", "N10 and N11": "2 H at 1.02 Å (105 to 108° apart) and 1 N at 1.44 Å"}, "lowest_mixture_of_other_formulas": [{"formula": "C3H6N6", "space_group": "P2_1/c", "share_of_atoms": 0.3, "formation_energy_eV_per_atom": -0.23}, {"formula": "N2", "space_group": "P4_2/mnm", "share_of_atoms": 0.267, "formation_energy_eV_per_atom": -0.047, "structure_is_from": "the Materials Project"}, {"formula": "NH4CH2O2N", "space_group": "Ibam", "share_of_atoms": 0.22, "formation_energy_eV_per_atom": -0.731, "structure_is_from": "the Materials Project"}, {"formula": "NH3", "space_group": "P2_13", "share_of_atoms": 0.213, "formation_energy_eV_per_atom": -0.365, "structure_is_from": "the Materials Project"}], "energy_above_that_mixture_meV_per_atom": 312}, "notes_on_the_results": {"notes": ["DFT reaches this structure both by itself and after a learned potential has taken the relaxation's first steps. No distortion of lower symmetry was looked for, except any that an order of spins or orbitals brings, so the crystal may be unstable against one.", "The strongest bonds, judged by their lengths, form separate C₂ON₈ and N₂H₅ groups, and the shortest contact between those is H–O at 1.68 Å. Between atoms other than H it is O–N at 2.73 Å.", "No moments survive from a start with parallel spins.", "The band gap is indirect, from the zone-boundary point k = (0.5, 0.5, 0.5) to Γ. The least direct gap lies at a point near k = (−0.45, 0.29, 0.21). Here k is in the reciprocal axes of the conventional cell."]}, "run_times": {"relaxation_and_ground_state": ["The learned potential PET-MAD, first guess at the structure, which DFT may not use (50 atoms): 28 s on 4 vCPUs (Intel Xeon).", "r²SCAN+rVV10 single point, 2 runs (50 atoms, spin-polarised): 30 s (24 k-points) and 60 s (30 k-points) on 4 vCPUs (Intel Xeon).", "r²SCAN+rVV10 relaxation, 2 runs (50 atoms): 3 s (112 k-points, 2 steps) and 7 s (30 k-points, 13 steps) on one H100 GPU.", "r²SCAN+rVV10 relaxation, 2 runs (50 atoms, 16 k-points): 17 s (6 steps) and 52 s (10 steps) on 4 vCPUs.", "r²SCAN+rVV10 single point with band energies, 2 runs (50 atoms, 32 k-points): 3 s (bands at 44 k-points) and 3 s (bands at 131 k-points) on one H100 GPU.", "Together these used 12 vCPU-minutes and 17 s of an H100."]}}